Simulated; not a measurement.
{"formula": "Fe2O3", "space_group": "R-3c", "property": "vacancy", "of": {"defect": "Fe vacancy", "charge": 0}, "method": {"name": "r²SCAN+U (U = 2.5 eV on Fe) supercell, relaxed in a fixed cell", "program": "dft"}, "notes": ["It is in an antiferromagnetic supercell of 80 atoms that repeats every 10.1 Å.", "With a U, the energy of elemental Fe has a shift that is fitted to measured formation enthalpies.", "In the compound the chemical potential of Fe is at most its element's, and wherever it is lower, the vacancy costs less by as much.", "Only the neutral defect was calculated, though in a crystal with a gap a charged one may cost less.", "The remaining notes are on the crystal's structure and ground state.", "In our tests on oxides, the gap in r²SCAN with a U missed measured ones by 0.5 eV on average, and was about as often too wide as too narrow.", "r²SCAN+U can choose the wrong magnetic order, or give one to a crystal that really has none."], "values": {"formation_energy_with_its_atom_put_in_its_element_eV": 7.17, "element_as": "Fe's fitted energy", "change_of_net_moment_muB": 2.0}, "structure": {"cell": {"a": 5.048, "c": 13.785}, "sites": [["Fe", "12c", 0, 0, 0.145], ["O", "18e", 0.3055, 0, 0.25]], "relaxed_in": "r²SCAN+U (U = 2.5 eV on Fe)", "starting_structure": "a measured one from the Crystallography Open Database"}, "ground_state": {"method": "r²SCAN+U", "program": "dft", "energy_above_hull_meV_per_atom": 0, "magnetic_order": "antiferromagnetic"}, "notes_on_the_results": {"notes": ["Relaxing moves the nearest atoms: 6 O by 0.12 to 0.23 Å outwards.", "The crystal's gap in r²SCAN+U is 2.44 eV, and the vacancy leaves 3.0 empty states in it, about 0.5 eV above the valence band. Further empty levels lie down to about 0.2 eV under the conduction band.", "If Fe's charge in the crystal is +3, as was assumed, its vacancy leaves three holes. A U can hold them on single atoms, so relaxations were started with them on chosen atoms, and with none chosen. In the lowest, no single atom with a U takes up much of them. Every start ended in that state. No start put a lone hole on a single anion. Other placements may be lower.", "A learned potential (PET-OMat) gave DFT its first guess, and found no other low minimum by pushing the atoms around this vacancy. Two further starting structures for DFT had a new bond between two of the vacancy's anions. Those gave no clearly lower form. Also relaxed: the same site from a starting structure with bonded anions, 1.27 eV higher (its largest move is O's 1.60 Å and its shortest new contact is O–O at 1.36 Å); the same site from a starting structure with bonded anions, 1.58 eV higher (its largest move is O's 0.93 Å and its shortest new contact is O–O at 1.47 Å)."]}, "run_times": {"this_property": ["The learned potential PET-OMat, relaxations of a supercell with a vacancy (79 atoms, 1 defect position): 43 s on 16 vCPUs (AMD EPYC).", "r²SCAN+U relaxation in a fixed cell, 10 runs (2×2×2 k-mesh, spin-polarised): from 66 s (80 atoms, 5 steps) to 6.1 min (79 atoms, 15 steps) on 16 vCPUs (AMD EPYC), summing to 33 min.", "r²SCAN+U single point, 2 runs (10 atoms, spin-polarised): 6 s (4×4×4 k-mesh) and 10 s (200 k-points) on 4 vCPUs (AMD EPYC).", "r²SCAN+U single point (79 atoms, 25 k-points, spin-polarised): 2.1 min on 16 vCPUs (AMD EPYC).", "Together these used 9.5 vCPU-hours.", "Its runs, timed or not, include those on the perfect crystal, but not any shared ones behind its element's energy."]}}